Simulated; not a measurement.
{"formula": "Y2ZnC", "space_group": "P6_3/mmc", "property": "orbital make-up of the electronic states", "method": {"name": "r²SCAN, with Löwdin's projections of the states", "program": "our DFT code", "known_error": "In our tests on 61 crystals, our DFT code and VASP agreed within 0.05 eV on a centre and 1 point on a share nine times in ten, but another choice of orbitals often changes a share by 10 to 60% of itself, and typically moves a centre by 0.1 eV, or by 0.3 for an early metal's d and 0.7 for a metal's p."}, "notes": ["Our DFT code projects the states on free atoms' orbitals, made orthogonal by Löwdin's method, and our own script averages over energy, so counts and shares are approximate.", "A shell's centre is the mean energy of the middle 80% of its filled states, over all its element's atoms, and its marks are the means around their 10% and 90% points. Its count includes its share of the bonds, so a formally empty shell has one too.", "In our tests against measurement (in arXiv:1505.05245 and arXiv:2007.11150), r²SCAN put the d states of Zn and Cd 1.6 to 3.2 eV too high.", "Energies are from the Fermi level, and states are counted down to −17 eV. A shell may have gaps between its marks, so its centre is a mean and needn't be a level. Weight in a distant band can pull a mark far out, and the centre too.", "Densities of states are of both spins, and are converged to about 5%, except beside narrow peaks and in dips. Those at the Fermi level are averaged over about 0.1 eV, so beside a steep edge they take in its tail.", "The rest of the states lies in shells that aren't named, such as most elements' outer s, or in no orbital, as between the atoms. Most metals' empty p shells aren't projected on, so their neighbours' counts and shares take in part of that weight.", "The d shell of Y is wide enough to take in part of the neighbours' states, so its weight in the filled states and at the Fermi level can be too high.", "The remaining notes are on the crystal's structure and ground state.", "r²SCAN can give a metal moments that are too large, or that the real one lacks, and can choose the wrong order."], "values": {"filled_shells": {"Y 4d": {"electrons_per_atom": 2.0, "centre_eV": null, "lower_mark_eV": null, "upper_mark_eV": -0.4}, "Zn 3d": {"electrons_per_atom": 10.0, "centre_eV": -7.18, "lower_mark_eV": -7.3, "upper_mark_eV": -7.1}, "C 2p": {"electrons_per_atom": 3.4, "centre_eV": -1.73, "lower_mark_eV": -2.8, "upper_mark_eV": -1.0}}, "states_at_the_fermi_level_per_eV_per_atom": 0.2, "mean_states_per_eV_per_atom_in_ranges_from_the_fermi_level": {"−1.5 to 0 eV": 0.66, "−0.3 to 0 eV": 0.28, "0 to 0.3 eV": 0.27, "0 to 1.5 eV": 0.55}, "shares_at_the_fermi_level_percent": {"Y 4d": 68, "C 2p": 4, "the rest": 28}, "states_at_the_fermi_level_per_eV_per_atom_of_its_element": {"Y 4d": 0.27, "Zn 3d": 0.003, "C 2p": 0.03}}, "structure": {"cell": {"a": 3.629, "c": 14.844}, "sites": [["Y", "4f", "1/3", "2/3", 0.5907], ["Zn", "2c", "1/3", "2/3", 0.25], ["C", "2a", 0, 0, 0]], "relaxed_in": "r²SCAN", "starting_structure": "a calculated one from the Open Quantum Materials Database"}, "ground_state": {"method": "r²SCAN", "program": "our DFT code", "energy_above_hull_meV_per_atom": 121, "magnetic_order": "antiferromagnetic"}, "notes_on_the_results": {"notes": ["Part of Y 4d lies far down, among the s bands, which pull its lower mark down to −7.1 eV, and can pull its centre too, which comes out at −2.03 eV, so neither is given as a value.", "Within 1.5 eV of the Fermi level the density of states, per eV and atom and averaged over about 0.1 eV, is highest (1.64) at −1.30 eV. It stays above half of that from −1.78 to −1.18 eV, which reaches beyond those 1.5 eV. Within 1.5 eV of the Fermi level it is lowest (0.096) at −1.00 eV."]}, "run_times": {"this_property": ["Our DFT code, r²SCAN single point with density of states (8 atoms, 363 k-points, 2,205-point k-mesh for the density of states, spin-polarised): 48 s on 16 vCPUs (Intel Xeon)."]}}